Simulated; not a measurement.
{"formula": "CsO2", "space_group": "I4/mmm", "property": "relaxed structure and ground state", "method": {"name": "PBE", "program": "VASP 6.6.1", "in_general": "The crystal is relaxed with density functional theory in VASP, a plane-wave PAW code, using PBE, a GGA functional, with spin. DFT starts from a learned potential's guess (PET-MAD or PET-OMat) where that lies near the starting structure, and from the starting structure too where the guess goes far. A few collinear magnetic orders are tried wherever a moment survives, and the relaxation keeps the starting symmetry unless such an order lowers it. All this is at 0 K, for perfectly ordered crystals, without zero-point energy, spin–orbit coupling, a Hubbard U or long-range dispersion forces. VASP gives the energies, forces and stresses, and our own optimiser moves the atoms and the cell, with the stress corrected for the finite cutoff.", "caveats": ["The ground state's runs didn't search the filling of the open d or f shell, so a state of lower energy, perhaps with a gap, may have been missed."]}, "values": {"volume_Å3_per_atom": 24.52, "density_g_per_cm3": 3.72, "formation_energy_eV_per_atom": -0.868, "band_gap_eV": 0.0, "magnetic_order": "ferromagnetic", "net_spin_moment_μB_per_formula_unit": 1.0, "largest_atomic_spin_moment_μB": 0.32}, "structure": {"cell": {"a": 4.466, "c": 7.376}, "sites": [["Cs", "2a", 0, 0, 0], ["O", "4e", 0, 0, 0.409]], "relaxed_in": "PBE", "starting_structure": "a calculated one from the Materials Project", "before_relaxation": {"space_group": "I4/mmm", "cell": {"a": 4.366, "c": 7.254}, "sites": [["Cs", "2a", 0, 0, 0], ["O", "4e", 0, 0, 0.4077]]}}, "notes_on_the_results": {"notes": ["Relaxed CsO₂: space group I4/mmm, 3 atoms in the primitive cell, 24.52 Å³ per atom, 3.72 g/cm³", "Neighbours: Cs has 10 O (2 at 3.02 and 8 at 3.23 Å). O has 1 O at 1.34 Å and 5 Cs (1 at 3.02 and 4 at 3.23 Å).", "Formation energy: −0.868 eV per atom, from bcc Cs (space group Im-3m) and O₂ molecules.", "Magnetism: ferromagnetic, with a net moment of 1.00 μB per formula unit (μ₀M = 0.158 T). The moments within atomic spheres, whose radii are about 0.4 of each atom's shortest bond and so grow with it, are O 0.32 μB.", "This is the lowest state found from six collinear starts. On the structure relaxed from parallel spins, rougher runs with fewer k-points give the states these energies in meV per O, by the share of O–O pairs that are opposed: parallel, 0; half at 3.93 Å and half at 4.47 Å, +17.2; half at 3.93 Å and all at 4.47 Å, +24; all at 3.93 Å and none at 4.47 Å, +38. With each relaxed and with the full k-points, the best other state lies 8.2 meV per O higher. The list leaves out further states, from +60 up.", "Band gap (PBE): none, so it is a metal. The density of states at the Fermi level, averaged over about 0.1 eV, is 1.36 per eV per atom. Its spin polarisation is 100%, in favour of the minority spin. It is a half-metal: the majority spin has a gap of 4.22 eV, with the Fermi level 0.83 eV above the gap's lower edge. But its O₂ or O₃ groups have unpaired electrons, which PBE spreads into a band. The superoxides of K, Rb and Cs are really insulators (Kováčik et al., 2012, arXiv:1206.1423), and this crystal may well be one too."]}, "run_times": {"this_calculation": ["VASP, PBE single point, 10 runs: from 8 s (3 atoms, 200 k-points, light settings) to 6.3 min (6 atoms, 864 k-points, spin-polarised) on 16 vCPUs, summing to 15 min.", "The learned potential PET-OMat, finite-difference Hessian to precondition DFT's relaxation, 3 runs: from 10 s to 12 s (both of those: 3 atoms) on 4 vCPUs (AMD EPYC), summing to 33 s.", "VASP, PBE relaxation, 3 runs (spin-polarised): from 60 s (3 atoms, 7×7×7 k-mesh, 4 steps) to 7.9 min (6 atoms, 128 k-points, 9 steps) on 16 vCPUs, summing to 10 min.", "VASP, PBE single point with band energies (3 atoms, 12×12×12 k-mesh, bands at 169 k-points, spin-polarised): 57 s on 16 vCPUs (Intel Xeon).", "Together these used 7.0 vCPU-hours."]}}